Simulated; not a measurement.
{"formula": "C24H32Br2N4O6", "space_group": "P-1", "property": "band gap", "method": {"name": "HSE06, without phonons or spin–orbit coupling, but for the values that name the coupling", "program": "dft", "known_error": "In our tests on crystals of molecules or rare-gas atoms, HSE06's gap was 2 to 4.6 eV narrower than our G₀W₀'s and 3.8 narrower than one measured band gap, though 0.3 above one edge of absorption."}, "notes": ["Coordinates of k are in the reciprocal axes of the conventional cell."], "structure": {"cell": {"a": 5.247, "b": 8.42, "c": 14.782, "alpha": 100.27, "beta": 92.75, "gamma": 103.33}, "sites": [["C", "2i", 0.0038, 0.2998, 0.4446], ["C", "2i", 0.0467, 0.9199, 0.988], ["C", "2i", 0.0819, 0.864, 0.6232], ["C", "2i", 0.0947, 0.0209, 0.387], ["C", "2i", 0.1389, 0.494, 0.213], ["C", "2i", 0.1519, 0.7483, 0.306], ["C", "2i", 0.2412, 0.9038, 0.0634], ["C", "2i", 0.3463, 0.4728, 0.2668], ["C", "2i", 0.3449, 0.7482, 0.0432], ["C", "2i", 0.3637, 0.7357, 0.3636], ["C", "2i", 0.4414, 0.2495, 0.8846], ["C", "2i", 0.4612, 0.5958, 0.3429], ["H", "2i", 0.0072, 0.7204, 0.4848], ["H", "2i", 0.0449, 0.401, 0.1529], ["H", "2i", 0.1184, 0.1296, 0.7297], ["H", "2i", 0.0863, 0.8453, 0.6946], ["H", "2i", 0.1236, 0.1875, 0.024], ["H", "2i", 0.1241, 0.6188, 0.5666], ["H", "2i", 0.1366, 0.9175, 0.9223], ["H", "2i", 0.1512, 0.9085, 0.1288], ["H", "2i", 0.206, 0.3634, 0.4376], ["H", "2i", 0.1897, 0.6345, 0.0399], ["H", "2i", 0.1969, 0.3681, 0.8469], ["H", "2i", 0.2829, 0.928, 0.6138], ["H", "2i", 0.4082, 0.0124, 0.0749], ["H", "2i", 0.3757, 0.4175, 0.6137], ["H", "2i", 0.4243, 0.7326, 0.9757], ["H", "2i", 0.447, 0.8321, 0.423], ["O", "2i", 0.2723, 0.0497, 0.4485], ["O", "2i", 0.3359, 0.3788, 0.8999], ["O", "2i", 0.3704, 0.1358, 0.8175], ["N", "2i", 0.0336, 0.8797, 0.319], ["N", "2i", 0.0442, 0.6292, 0.232], ["Br", "2i", 0.4654, 0.2759, 0.2375]], "relaxed_in": "r²SCAN+rVV10", "starting_structure": "a measured one from the Crystallography Open Database"}, "values": {"band_gap_eV": 4.22, "gap_type": "direct", "valence_top_at": "zone-boundary point k = (0.5, −0.5, 0.5)", "conduction_bottom_at": "zone-boundary point k = (0.5, −0.5, 0.5)", "least_direct_gap_eV": 4.22, "band_gap_with_spin_orbit_eV": 4.22}, "ground_state": {"method": "r²SCAN+rVV10", "program": "dft", "energy_above_hull_meV_per_atom": 177, "band_gap_eV": 3.41, "magnetic_order": "none"}, "notes_on_the_results": {"notes": ["The conduction bands are as low at the zone-boundary point k = (0.5, −0.5, 0), to within 0.01 eV.", "Spin–orbit coupling doesn't change the gap in r²SCAN on this structure, and so is taken not to change HSE06's.", "The remaining notes are on the crystal's structure and ground state.", "Its volume ends 6% smaller than in the measured structure from which it began. The calculation leaves out thermal and zero-point expansion."]}, "run_times": {"this_property": ["HSE06 single point with band energies (68 atoms, 16 k-points, bands at 4 k-points): 40 s on 32 vCPUs (Intel Xeon).", "r²SCAN single point, 2 runs (68 atoms): 21 s (20 k-points) and 31 s (80 k-points) on 16 vCPUs (Intel Xeon).", "r²SCAN single point with band energies, 2 runs (68 atoms, 20 k-points): 8 s (bands at 7 k-points) and 30 s (bands at 53 k-points) on 16 vCPUs.", "r²SCAN+SOC single point with band energies (68 atoms, 20 k-points, with a search for the band edges over many further k-points): 32 s on 16 vCPUs (Intel Xeon).", "Together these used 54 vCPU-minutes.", "Of these, the runs added for a study of the band edges with spin–orbit coupling (methods run: r²SCAN, r²SCAN+SOC) used 33 vCPU-minutes.", "A calculation may also rest on runs that weren't added for it."]}}